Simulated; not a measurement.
{"formula": "ThH2Po", "space_group": "Pmmn", "property": "electric field gradients and quadrupole couplings", "method": {"name": "r²SCAN", "program": "dft", "known_error": "In our tests on 74 crystals, 83 quadrupole couplings of various elements lay typically 10% from the measured ones, and within 25% four times in five, though small ones can be far off."}, "notes": ["The gradients are for atoms at rest. Vzz is the tensor's principal value of largest size. A coupling is the size of eQVzz/h, for the isotope's tabulated quadrupole moment Q (Stone, IAEA, INDC(NDS)-0833, 2021).", "Spin–orbit coupling is left out, which can move the gradients at and beside Th and Po. In our tests it moved some heavy elements' by next to nothing, and Bi's in Bi₂Se₃ by over half.", "We haven't compared a gradient at Th and Po with measurement, so the known error doesn't cover it.", "Our tests had no ²H.", "The remaining notes are on the crystal's structure and ground state.", "Nearly all the compounds of Po from which the hull is built are copies of like elements' compounds, so a missing competing phase is likelier than usual.", "The ground state's two gaps alone don't show whether spin–orbit coupling has inverted the bands.", "Without spin–orbit coupling, the gap in r²SCAN of a compound of Pb, Bi or Po can be far wider than the real one, as it is in PbTe and Bi₂Te₃.", "With spin–orbit coupling a gap in r²SCAN is usually too narrow, unless the bands are inverted, so it needn't be nearer the real one than the gap without."], "values": {"sites": {"Th": {"Vzz_1e21_V_per_m2": 26.6, "asymmetry": 0.17, "isotope": "229Th", "quadrupole_coupling_size_MHz": 2002, "highest_NQR_line_MHz": 597}, "H": {"Vzz_1e21_V_per_m2": -0.49, "asymmetry": 0.01, "Vzz_axis": "at 82° to its shortest bond (to Th)", "isotope": "2H", "quadrupole_coupling_size_MHz": 0.034, "highest_NQR_line_MHz": 0.025}, "Po": {"Vzz_1e21_V_per_m2": 20.6, "asymmetry": 0.11}}}, "structure": {"origin_choice": 2, "cell": {"a": 4.036, "b": 6.242, "c": 5.592}, "sites": [["Th", "2a", 0.25, 0.25, 0.1254], ["H", "4e", 0.25, 0.5602, 0.8977], ["Po", "2b", 0.25, 0.75, 0.3807]], "relaxed_in": "r²SCAN", "starting_structure": "a guess, made by putting other elements into another crystal's structure, with its cell estimated from like compounds, by learned potentials and a fit to DFT's volumes"}, "ground_state": {"method": "r²SCAN", "program": "dft", "energy_above_hull_meV_per_atom": 0, "magnetic_order": "none"}, "notes_on_the_results": {"notes": ["Among the atoms of H, Vzz lies along 2 different directions."]}, "run_times": {"this_property": ["r²SCAN single point with electric field gradients (8 atoms, 280 k-points): 15 s on 4 vCPUs (Intel Xeon)."]}}